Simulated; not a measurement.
{"formula": "WSb2O6", "space_group": "P2_1", "property": "lattice thermal conductivity", "of": {"temperature_K": 300}, "method": {"name": "the phonons' Boltzmann equation with three-phonon, four-phonon and isotope scattering, and wave-like tunnelling between branches, on forces from r²SCAN", "program": "The DFT code, phono3py 4.13 and FourPhonon 1.3, with our own scripts for the force constants", "known_error": "In our test of r²SCAN near 300 K on 44 crystals that are bonded in three dimensions, it lay typically 13% above single crystals' measured values and 50% above polycrystals', and one in ten was off by a factor of 2."}, "notes": ["The crystal is taken as perfectly ordered, and any mixing of its elements on one kind of site, as in a solid solution, would usually lower the conductivity, and greatly if their masses differ widely.", "The conductivity is a mean over directions, for the perfect lattice as it is at 0 K, whether or not that survives to this temperature.", "The force constants were fitted to the forces in 142 randomly displaced supercells, with Born charges found by perturbation theory with r²SCAN.", "The strongest bonds set the cubic forces' share, which says little of a loosely held atom.", "The carriers' medians are weighted by the heat that each mode carries, and that of the free path needn't be the product of the other two. These medians follow whichever modes still carry the heat, so more scattering can raise them.", "Branches are counted from the lowest at each wavevector.", "The phonons' mesh has 405 wavevectors, and a listed mode's share of the heat is that of all its equivalent wavevectors together. The modes nearest Γ also stand for the longer waves that the mesh misses, so their shares, and those of the lowest frequencies, depend on the mesh.", "Tunnelling between branches is in the conductivity, and is left out of the shares of the heat and of the medians.", "An element's sites are numbered in the order in which the structure lists them.", "Wavevectors q are in the reciprocal axes of the conventional cell.", "The values leave out spin–orbit coupling.", "The remaining notes are on the crystal's structure and ground state.", "The gap in r²SCAN is typically 20 to 30% too narrow, by our tests."], "structure": {"cell": {"a": 5.578, "b": 4.989, "c": 9.289, "beta": 96.79}, "sites": [["W", "2a", 0.2432, 0, 0.4904], ["Sb", "2a", 0.1155, 0.5091, 0.1679], ["Sb", "2a", 0.3862, 0.4025, 0.8311], ["O", "2a", 0.0331, 0.6838, 0.5588], ["O", "2a", 0.1108, 0.2736, 0.9338], ["O", "2a", 0.2337, 0.8064, 0.3153], ["O", "2a", 0.2699, 0.096, 0.6877], ["O", "2a", 0.3861, 0.6452, 0.0618], ["O", "2a", 0.463, 0.2372, 0.443]], "relaxed_in": "r²SCAN", "starting_structure": "a calculated one from the Materials Project"}, "values": {"conductivity_W_per_m_K": 2.3, "conductivity_by_axis_W_per_m_K": {"a": 2.9, "b": 2.0, "c": 2.1}, "isotopically_pure_conductivity_W_per_m_K": 2.3, "conductivity_in_100_nm_grains_W_per_m_K": 1.9, "conductivity_by_axis_within_one_100_nm_grain_W_per_m_K": {"a": 2.3, "b": 1.7, "c": 1.8}, "frequency_below_which_heat_is_carried_in_100_nm_grains_cm-1": {"50%": 59, "90%": 362}, "percent_of_heat_by_the_lowest_three_branches_in_100_nm_grains": 53, "lattice_thermal_diffusivity_mm2_per_s": 1.0, "isochoric_heat_capacity_MJ_per_m3_K": 2.25, "heat_carriers": {"median_free_path_nm": 13, "median_speed_km_per_s": 2.0, "median_lifetime_ps": 7.0, "percent_of_heat_capacity_that_carries_half_the_heat": 1.3}, "frequency_below_which_heat_is_carried_cm-1": {"50%": 49, "90%": 311}, "percent_of_heat_by_frequency_cm-1": {"0 to 50": 51, "50 to 100": 23, "100 to 150": 7, "150 to 200": 4, "200 to 250": 3, "250 to 300": 2, "300 to 350": 2, "350 to 400": 3, "400 to 450": 1, "over 450": 5}, "percent_of_heat_by_branch": {"1": 16, "2": 25, "3": 21, "4": 4, "5": 5, "6": 2, "7 to 54": 28}, "modes_that_carry_the_most_heat": [{"branch": 3, "at": "q = (1/9, 0, 0)", "equivalent_wavevectors": 2, "frequency_cm-1": 30, "speed_km_per_s": 4.2, "lifetime_ps": 28, "percent_of_heat": 3.2}, {"branch": 3, "at": "q = (0, 1/9, 0)", "equivalent_wavevectors": 2, "frequency_cm-1": 26, "speed_km_per_s": 3.4, "lifetime_ps": 33, "percent_of_heat": 3.0}, {"branch": 2, "at": "q = (1/9, 0, 0)", "equivalent_wavevectors": 2, "frequency_cm-1": 19, "speed_km_per_s": 2.8, "lifetime_ps": 49, "percent_of_heat": 2.7}, {"branch": 3, "at": "q = (1/9, 1/9, 0)", "equivalent_wavevectors": 4, "frequency_cm-1": 39, "speed_km_per_s": 3.5, "lifetime_ps": 14, "percent_of_heat": 2.2}, {"branch": 2, "at": "q = (1/9, 1/9, 0)", "equivalent_wavevectors": 4, "frequency_cm-1": 25, "speed_km_per_s": 2.3, "lifetime_ps": 32, "percent_of_heat": 2.1}, {"branch": 3, "at": "q = (0, 0, 1/5)", "equivalent_wavevectors": 2, "frequency_cm-1": 32, "speed_km_per_s": 4.2, "lifetime_ps": 14, "percent_of_heat": 2.0}, {"branch": 2, "at": "q = (0, 0, 1/5)", "equivalent_wavevectors": 2, "frequency_cm-1": 17, "speed_km_per_s": 2.3, "lifetime_ps": 46, "percent_of_heat": 1.8}, {"branch": 1, "at": "q = (1/9, 1/9, −1/5)", "equivalent_wavevectors": 4, "frequency_cm-1": 27, "speed_km_per_s": 2.3, "lifetime_ps": 24, "percent_of_heat": 1.6}], "heat_capacity_weighted_anharmonic_linewidth_percent_of_frequency": 2.5, "cubic_forces_at_classical_thermal_displacements_percent_of_harmonic": 14, "four_phonon_percent_of_heat_carrying_phonons_scattering": 9, "tunnelling_percent_of_conductivity": 16}, "ground_state": {"method": "r²SCAN", "program": "dft", "energy_above_hull_meV_per_atom": 0, "magnetic_order": "none"}, "notes_on_the_results": {"notes": ["The conductivity would be 9% higher without four-phonon scattering, and 1% lower in the relaxation-time approximation.", "Our own correction for the longest sound waves, which phono3py's mesh samples poorly, gives 11% of the conductivity.", "The grains' walls are taken to scatter every phonon. The conductivity in grains includes 0.37 W/(m K) of tunnelling, which was calculated again with the walls' scattering added to the modes' widths. The values by axis within one grain include tunnelling.", "Tunnelling isn't calculated again for the mean values without four-phonon scattering and with one isotope of each element, but is held at 0.37 W/(m K).", "By the fitted force constants, the lowest optical mode at Γ is 52 cm⁻¹, moving the atoms mostly along a, with 47% of its kinetic energy on Sb (24% on Sb1 and 23% on Sb2), 37% on W and 16% on O; and the lowest mode of the waves that double the cell, at q = (0, 0, 1/2), is 23 cm⁻¹, moving the atoms mostly along b, with 46% of its kinetic energy on Sb (25% on Sb1 and 21% on Sb2), 40% on W and 14% on O. Under 40 cm⁻¹ the fit can be off by tens of cm⁻¹, and can hide a weak instability. A mode can be low because its atoms are heavy, so these shares needn't show which atom is held most loosely.", "A separate calculation of its harmonic spectrum, by frozen waves, found no imaginary mode at its own wavevectors."]}, "run_times": {"this_property": ["Drawing of randomly displaced supercells: 2 s on 4 vCPUs (AMD EPYC).", "r²SCAN single point, 134 runs: from 7 s (54 atoms, 2×2×2 k-mesh) to 40 s (72 atoms, 2×2×2 k-mesh) on 16 vCPUs (Intel Xeon), summing to 34 min.", "r²SCAN single point, 12 runs: from 21 s (54 atoms, 6 k-points) to 30 s (90 atoms, 2 k-points) on 4 vCPUs (Intel Xeon), summing to 4.9 min.", "r²SCAN DFPT permittivity and Born charges with their ground state (18 atoms, 60 k-points, further k-points of its own for the field's response): 46 s on 16 vCPUs (Intel Xeon).", "phono3py and FourPhonon, phonon Boltzmann transport with three-phonon scattering and randomly sampled four-phonon processes, after a fit of force constants to given forces (18 atoms, 405 three-phonon q-points): 9.6 min on 16 vCPUs (Intel Xeon).", "Together these used 12 vCPU-hours."]}}